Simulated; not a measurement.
{"formula": "BiCo2F9", "space_group": "C2", "property": "Raman spectrum", "method": {"name": "harmonic modes at Γ, from force constants by displacements in r²SCAN+U", "program": "The DFT code, with our own scripts for the modes and their symmetries", "known_error": "In our tests on 11 magnets with a gap, ten of them with a U, half of 62 measured Raman lines were met within 1.2%, and nine in ten within 3.8%."}, "notes": ["Only a few kinds of bond are examined in naming a mode's motion, so it may also stretch others.", "Scattering by magnons is left out.", "Wavevectors q are in the reciprocal axes of the conventional cell.", "The vibrations are calculated without spin–orbit coupling, which can shift them with such heavy atoms.", "The remaining notes are on the crystal's structure and ground state.", "In our tests on five chlorides and bromides, the gap in r²SCAN with a U was up to 1.5 eV too narrow. We have tested no fluoride, whose gap may be several eV too narrow.", "r²SCAN+U can choose the wrong magnetic order, or give one to a crystal that really has none.", "With a U, an order of the d orbitals can distort a crystal far more than it really does."], "caution": "Some of these results are doubtful; see the notes after them.", "values": {"lines_allowed_by_symmetry": 33, "strongest_line_cm-1": null, "strongest_line_percent_of_area": null, "strongest_line_efficiency_1e-9_per_cm_per_sr": null, "total_efficiency_1e-9_per_cm_per_sr": null, "lines": [{"frequency_cm-1": 76, "symmetry": "A", "kinetic_energy_and_motion": "F 83%"}, {"frequency_cm-1": 78, "symmetry": "B", "kinetic_energy_and_motion": "F 81%"}, {"frequency_cm-1": 103, "symmetry": "A", "kinetic_energy_and_motion": "F 96%"}, {"frequency_cm-1": 104, "symmetry": "B", "kinetic_energy_and_motion": "F 66%, Bi 29%"}, {"frequency_cm-1": 117, "symmetry": "B", "kinetic_energy_and_motion": "F 48%, Bi 40%"}, {"frequency_cm-1": 130, "symmetry": "A", "kinetic_energy_and_motion": "F 52%, Bi 35%"}, {"frequency_cm-1": 138, "symmetry": "B", "kinetic_energy_and_motion": "F 97%"}, {"frequency_cm-1": 173, "symmetry": "A", "kinetic_energy_and_motion": "F 73%, Co 23%"}, {"frequency_cm-1": 177, "symmetry": "B", "kinetic_energy_and_motion": "F 90%"}, {"frequency_cm-1": 184, "symmetry": "B", "kinetic_energy_and_motion": "F 85%"}, {"frequency_cm-1": 185, "symmetry": "A", "kinetic_energy_and_motion": "F 87%"}, {"frequency_cm-1": 190, "symmetry": "A", "kinetic_energy_and_motion": "F 68%, Co 31%"}, {"frequency_cm-1": 203, "symmetry": "B", "kinetic_energy_and_motion": "F 64%, Co 31%"}, {"frequency_cm-1": 211, "symmetry": "A", "kinetic_energy_and_motion": "F 95%"}, {"frequency_cm-1": 227, "symmetry": "B", "kinetic_energy_and_motion": "F 71%, Co 27%"}, {"frequency_cm-1": 250, "symmetry": "A", "kinetic_energy_and_motion": "F 97%"}, {"frequency_cm-1": 263, "symmetry": "B", "kinetic_energy_and_motion": "F 98%"}, {"frequency_cm-1": 275, "symmetry": "A", "kinetic_energy_and_motion": "F 71%, Co 24%"}, {"frequency_cm-1": 277, "symmetry": "B", "kinetic_energy_and_motion": "F 71%, Co 24%"}, {"frequency_cm-1": 284, "symmetry": "A", "kinetic_energy_and_motion": "F 99%"}, {"frequency_cm-1": 302, "symmetry": "B", "kinetic_energy_and_motion": "F 72%, Co 20%"}, {"frequency_cm-1": 308, "symmetry": "A", "kinetic_energy_and_motion": "Co 54%, F 46%; stretches Co–F"}, {"frequency_cm-1": 318, "symmetry": "B", "kinetic_energy_and_motion": "F 51%, Co 47%; stretches Co–F"}, {"frequency_cm-1": 336, "symmetry": "A", "kinetic_energy_and_motion": "F 72%, Co 28%"}, {"frequency_cm-1": 374, "symmetry": "B", "kinetic_energy_and_motion": "F 92%; stretches Co–F"}, {"frequency_cm-1": 376, "symmetry": "A", "kinetic_energy_and_motion": "F 70%, Co 30%; stretches Co–F"}, {"frequency_cm-1": 396, "symmetry": "B", "kinetic_energy_and_motion": "F 94%; stretches Co–F"}, {"frequency_cm-1": 419, "symmetry": "A", "kinetic_energy_and_motion": "F 89%; stretches Co–F"}, {"frequency_cm-1": 449, "symmetry": "B", "kinetic_energy_and_motion": "F 82%, Co 18%; stretches Co–F"}, {"frequency_cm-1": 486, "symmetry": "A", "kinetic_energy_and_motion": "F 85%, Co 15%; stretches Co–F"}, {"frequency_cm-1": 493, "symmetry": "B", "kinetic_energy_and_motion": "F 76%, Co 24%; stretches Co–F"}, {"frequency_cm-1": 591, "symmetry": "A", "kinetic_energy_and_motion": "F 82%, Co 18%; stretches Co–F"}, {"frequency_cm-1": 594, "symmetry": "B", "kinetic_energy_and_motion": "F 93%; stretches Co–F"}], "optical_modes_by_where_symmetry_allows_them": {"Raman and infrared": "16A + 17B"}}, "structure": {"cell": {"a": 8.575, "b": 5.222, "c": 7.346, "beta": 90.66}, "sites": [["Bi", "2a", 0, 0, 0], ["Co", "4c", 0.1688, 0.4986, 0.3539], ["F", "2b", 0, 0.6259, 0.5], ["F", "4c", 0.0213, 0.3375, 0.2079], ["F", "4c", 0.1612, 0.7841, 0.1806], ["F", "4c", 0.1749, 0.8499, 0.8032], ["F", "4c", 0.1907, 0.1859, 0.5063]], "relaxed_in": "r²SCAN+U (U = 2.3 eV on Co)", "starting_structure": "a calculated one, made by putting other elements into a structure from the Materials Project or the Crystallography Open Database and relaxing it with the learned potential PET-OMat"}, "ground_state": {"method": "r²SCAN+U", "program": "dft", "energy_above_hull_meV_per_atom": 44, "magnetic_order": "antiferromagnetic"}, "notes_on_the_results": {"notes": ["The lines' areas aren't calculated. The DFT code gives a magnet's only in a GGA, and in PBEsol without a U this one has no gap, or almost none.", "Its harmonic spectrum, by frozen waves, has a mode of 14i cm⁻¹ at the zone-boundary point q = (1, 0, 0), so the crystal may distort at 0 K, and all of this is for the undistorted structure.", "The remaining notes are on the crystal's structure and ground state.", "The crystal's relaxation began in space group P321 with 12 atoms in the primitive cell, and didn't keep that symmetry."]}, "run_times": {"this_property": ["r²SCAN+U finite-difference Γ-point phonons with their ground state (12 atoms, 96 k-points, spin-polarised): 13 min on 16 vCPUs (AMD EPYC).", "PBEsol single point (12 atoms, 63 k-points, spin-polarised): 25 s on 4 vCPUs (Intel Xeon).", "Together these used 3.5 vCPU-hours."]}}